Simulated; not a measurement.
{"formula": "NaRu2O4", "space_group": "Pnma", "property": "altermagnetism and spin splitting", "method": {"name": "r²SCAN", "program": "dft", "known_error": "Its classing of a given order agreed with a second analysis for all 137 antiferromagnets in our tests, so it is as sure as the calculated order and structure."}, "notes": ["These values belong to the calculated collinear order, which may well not be the real one, and another order would have others.", "The remaining notes are on the crystal's structure and ground state.", "Without a U, r²SCAN can turn an insulating oxide or halide with moments into a metal.", "r²SCAN can give a metal moments that are too large, or that the real one lacks, and can choose the wrong order."], "caution": "The crystal's structure or ground state is in some doubt; see the notes after the results.", "structure": {"cell": {"a": 9.261, "b": 2.933, "c": 10.944}, "sites": [["Na", "4c", 0.2406, 0.25, 0.1538], ["Ru", "4c", 0.0602, 0.25, 0.3835], ["Ru", "4c", 0.0855, 0.25, 0.8949], ["O", "4c", 0.0832, 0.25, 0.5676], ["O", "4c", 0.2942, 0.25, 0.843], ["O", "4c", 0.3879, 0.25, 0.5232], ["O", "4c", 0.476, 0.25, 0.2814]], "relaxed_in": "r²SCAN", "starting_structure": "a calculated one from the Materials Project"}, "values": {"is_altermagnet": false, "largest_spin_moment_within_a_sphere_μB": 0.8, "best_other_order_less_best_altermagnet_meV_per_magnetic_atom": -13}, "ground_state": {"method": "r²SCAN", "program": "dft", "energy_above_hull_meV_per_atom": 6, "magnetic_order": "antiferromagnetic"}, "notes_on_the_results": {"notes": ["In the calculated order, spins are parallel out to 2.93 Å, and opposed in all of the Ru1–Ru1 pairs at 3.15 Å and in all of the Ru2–Ru2 pairs at 3.15 Å. An element's sites are numbered as they come in the structure. The real crystal's pattern can be another.", "It isn't an altermagnet, since an inversion takes one spin's atoms to the other's, which makes the two spins' bands the same at every k-point. Of the orders that were searched, the best altermagnet lies 13 meV per Ru higher. That compares the best order of each sort on the structure and k-points of the search's rougher runs, and so leaves out what each gains by relaxing.", "The remaining notes are on the crystal's structure and ground state.", "Learned potentials relaxed some other structures of this formula and put them higher, and DFT didn't calculate them, so one may still be lower.", "The ground state leaves out spin–orbit coupling, which is strong on Ru, and can change or remove the moments, and with them the order and any gap."]}}